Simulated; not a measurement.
{"material": "amorphous Mg₀.₆Ti₀.₄O₁.₄ on 4H-SiC", "family": "amorphous insulators on GaN and silicon carbide", "design": {"channel": "4H-SiC", "host": "Mg", "guest": "Ti", "share": 0.4, "nitrogen": 0}, "what": "one cell of amorphous Mg₀.₆Ti₀.₄O₁.₄", "formula": "Mg30Ti20O70", "method": "Quenched from the melt with the learned potential PET-MAD, which also gave the vibrations, and relaxed with its cell in r²SCAN (our DFT code). The gap with vibrations is from one snapshot, so its difference from the gap at rest is noisy. A gap is at Γ. It passes over one filled level for every 20 anions, and up to as many empty ones that are spread over fewer than ten atoms. The optical permittivity is from r²SCAN in VASP.", "check_against_measurements": {"summary": "Barriers for holes were compared with 18 photoemission values from three groups, mostly of simple oxides on GaN. A change of insulator within one group's values was 0.63 eV off, against 1.03 eV for predicting no change, but among the metal oxides alone it was hardly better than predicting no change. Barriers for electrons failed the same check (1.6 eV off, no better than no change), and oxynitrides, the interface's own dipole and the other properties are unchecked.", "properties": {"barrier for holes": {"bar": "missed, with an error in a change of 0.63 eV, where 0.5 was allowed and predicting no change gives 1.03", "least_change_taken_as_resolved": "0.65 eV"}}, "failed": {"barrier for electrons": "an error in a change of 1.63 eV, against a bar of 0.50 and 1.60 for predicting no change"}}, "known_limit": "Against 12 measured cases on GaN and SiC, ten of this method's conduction edges were within about 0.8 eV, as often high as low. MgO's was about 3 eV too low, and that of an oxide of Al and Ti 1.5 eV too high. So a change in the barrier for electrons between insulators was no better than predicting none.", "caveats": ["By our own rule, a cell is partly crystallised if its cations' strongest Bragg peak is over half a perfect crystal's. Glassy ones have 0.15 to 0.4 of it, and some lie between.", "The hybrid's gaps of these glasses can miss those of real films by about 2 eV either way. Silica's is 9.9 eV against a measured 8.9 (Afanas'ev and Stesmans, 2000), and MgO's barriers on GaN are 2.3 eV for holes and 0.1 for electrons, against a measured 1.2 and 2.8 (Supardan and colleagues, 2019)."], "quench_ps": 14.1, "partly_crystallised": false, "density_g_cm3": 3.401, "optical_permittivity_zz": 3.683, "gap_ev": {"r2scan": 3.8, "hse06": 5.074, "dielectric_dependent_pbe0": 5.979, "dielectric_dependent_pbe0_with_vibrations": 5.624}, "cations": {"Mg": {"anions_around": 5.267, "median_bond_angstrom": 2.069}, "Ti": {"anions_around": 5.2, "median_bond_angstrom": 1.917}}, "largest_force_left_ev_angstrom": 0.419, "structure_from_learned_potential": {"lattice_angstrom": [[11.24, 0.0, 0.0], [0.0, 11.24, 0.0], [0.0, 0.0, 11.24]], "sites_fractional": [["Mg", 0.5548, 0.9674, 0.6469], ["O", 0.6733, 0.6317, 0.0952], ["Mg", 0.0957, 0.2766, 0.2725], ["O", 0.0949, 0.0078, 0.9759], ["O", 0.5274, 0.117, 0.5588], ["O", 0.3688, 0.8858, 0.3957], ["O", 0.7397, 0.326, 0.1293], ["Mg", 0.9, 0.1651, 0.4388], ["O", 0.0212, 0.8521, 0.6619], ["Mg", 0.7569, 0.8883, 0.4153], ["O", 0.6137, 0.6482, 0.3562], ["Ti", 0.055, 0.5203, 0.3867], ["O", 0.239, 0.9891, 0.797], ["O", 0.8051, 0.793, 0.5769], ["Ti", 0.4002, 0.1344, 0.1709], ["O", 0.2081, 0.9576, 0.5394], ["O", 0.2553, 0.4707, 0.7204], ["O", 0.8627, 0.8943, 0.8088], ["O", 0.0214, 0.1056, 0.6558], ["O", 0.0517, 0.2516, 0.1031], ["O", 0.7242, 0.4276, 0.395], ["O", 0.5399, 0.6482, 0.5751], ["O", 0.5098, 0.437, 0.2631], ["O", 0.4105, 0.0851, 0.9997], ["O", 0.1492, 0.467, 0.5033], ["Mg", 0.4193, 0.2572, 0.6008], ["Ti", 0.816, 0.3763, 0.2712], ["O", 0.2333, 0.3813, 0.2845], ["Mg", 0.5267, 0.6017, 0.1964], ["Mg", 0.5611, 0.336, 0.1168], ["Ti", 0.1426, 0.1046, 0.5383], ["Ti", 0.6832, 0.6885, 0.9501], ["Ti", 0.4933, 0.1523, 0.8802], ["O", 0.583, 0.039, 0.8126], ["Ti", 0.3838, 0.3422, 0.3221], ["O", 0.8513, 0.6653, 0.9052], ["Mg", 0.5858, 0.87, 0.1352], ["Mg", 0.4579, 0.7166, 0.7256], ["O", 0.244, 0.7199, 0.6326], ["O", 0.3619, 0.6566, 0.4266], ["O", 0.0848, 0.6895, 0.4302], ["Mg", 0.1008, 0.8427, 0.0335], ["Mg", 0.1021, 0.0992, 0.8224], ["O", 0.9691, 0.3618, 0.3557], ["Ti", 0.595, 0.4005, 0.8184], ["O", 0.2008, 0.4328, 0.9789], ["O", 0.3394, 0.678, 0.8477], ["O", 0.2572, 0.0451, 0.1822], ["Mg", 0.1363, 0.3624, 0.6438], ["O", 0.1715, 0.848, 0.2745], ["Mg", 0.5633, 0.4911, 0.4383], ["O", 0.4663, 0.7661, 0.2309], ["O", 0.6333, 0.7533, 0.771], ["O", 0.8175, 0.1936, 0.294], ["Mg", 0.9695, 0.7, 0.559], ["Mg", 0.9691, 0.101, 0.0417], ["Mg", 0.483, 0.029, 0.4085], ["Ti", 0.7274, 0.1235, 0.1812], ["Mg", 0.9155, 0.5859, 0.0622], ["Mg", 0.8736, 0.5051, 0.7946], ["O", 0.5877, 0.8854, 0.475], ["O", 0.4455, 0.4426, 0.8758], ["Mg", 0.8405, 0.43, 0.5394], ["Mg", 0.2367, 0.4934, 0.1451], ["Mg", 0.1812, 0.6317, 0.7729], ["O", 0.9079, 0.5673, 0.4556], ["O", 0.4706, 0.9827, 0.2158], ["O", 0.7652, 0.5468, 0.6547], ["O", 0.7919, 0.0881, 0.7167], ["O", 0.3862, 0.291, 0.1351], ["O", 0.7705, 0.3305, 0.8009], ["O", 0.9431, 0.4402, 0.9558], ["O", 0.8565, 0.5192, 0.2103], ["O", 0.8504, 0.7808, 0.3037], ["O", 0.3899, 0.2346, 0.7875], ["O", 0.9698, 0.3758, 0.6856], ["O", 0.078, 0.133, 0.3867], ["O", 0.2355, 0.2231, 0.5793], ["Ti", 0.3365, 0.8823, 0.2324], ["Mg", 0.1054, 0.007, 0.2644], ["O", 0.9685, 0.7561, 0.106], ["Ti", 0.0632, 0.3315, 0.9614], ["Ti", 0.8493, 0.865, 0.1595], ["Ti", 0.2997, 0.3802, 0.8489], ["O", 0.8638, 0.0025, 0.4929], ["O", 0.5939, 0.2733, 0.939], ["Ti", 0.3792, 0.7128, 0.9973], ["Ti", 0.6911, 0.6857, 0.6377], ["O", 0.789, 0.107, 0.0254], ["O", 0.9991, 0.6247, 0.7202], ["O", 0.715, 0.9635, 0.2383], ["O", 0.5267, 0.7749, 0.986], ["O", 0.0969, 0.5664, 0.2277], ["O", 0.5717, 0.3447, 0.6681], ["O", 0.4117, 0.3994, 0.48], ["O", 0.1017, 0.7507, 0.8877], ["O", 0.3754, 0.5874, 0.0966], ["Mg", 0.2279, 0.7816, 0.4482], ["Mg", 0.7853, 0.6172, 0.3348], ["O", 0.415, 0.8764, 0.6744], ["O", 0.6595, 0.5372, 0.8748], ["Ti", 0.2573, 0.8816, 0.6797], ["O", 0.1631, 0.2705, 0.8322], ["Mg", 0.7903, 0.2813, 0.969], ["O", 0.2831, 0.8371, 0.0579], ["Mg", 0.0402, 0.7307, 0.2677], ["Mg", 0.7423, 0.991, 0.8879], ["Ti", 0.8934, 0.9571, 0.6477], ["Mg", 0.667, 0.2001, 0.6191], ["O", 0.3966, 0.1785, 0.3417], ["O", 0.5767, 0.1688, 0.1773], ["O", 0.7397, 0.8576, 0.0293], ["O", 0.82, 0.2566, 0.5635], ["O", 0.9556, 0.2043, 0.8857], ["Mg", 0.3035, 0.5394, 0.5432], ["Ti", 0.8851, 0.2401, 0.7253], ["O", 0.955, 0.9866, 0.1775], ["Ti", 0.4926, 0.75, 0.4124], ["Mg", 0.267, 0.9959, 0.9745], ["Ti", 0.964, 0.7589, 0.811]]}, "structure_after_r2scan": {"lattice_angstrom": [[11.462, 0.292, 0.245], [0.292, 11.024, 0.18], [0.245, 0.18, 10.858]], "sites_fractional": [["Mg", 0.5775, 0.9549, 0.6662], ["O", 0.6197, 0.5511, 0.0754], ["Mg", 0.095, 0.2766, 0.2873], ["O", 0.0889, 0.0357, 0.0226], ["O", 0.5313, 0.1104, 0.5638], ["O", 0.3779, 0.856, 0.4003], ["O", 0.7727, 0.2923, 0.1264], ["Mg", 0.8905, 0.1438, 0.3999], ["O", 0.9673, 0.826, 0.6462], ["Mg", 0.7519, 0.8859, 0.4171], ["O", 0.6123, 0.7109, 0.318], ["Ti", 0.0897, 0.5359, 0.3755], ["O", 0.2069, 0.9532, 0.8296], ["O", 0.7887, 0.7287, 0.5031], ["Ti", 0.4068, 0.1477, 0.1732], ["O", 0.2171, 0.9474, 0.5735], ["O", 0.2509, 0.4677, 0.7186], ["O", 0.9255, 0.9071, 0.857], ["O", 0.0102, 0.0933, 0.6639], ["O", 0.0647, 0.2607, 0.1143], ["O", 0.7235, 0.4611, 0.3926], ["O", 0.56, 0.6495, 0.5938], ["O", 0.5113, 0.4274, 0.2813], ["O", 0.3994, 0.1127, 0.9966], ["O", 0.1551, 0.4708, 0.5097], ["Mg", 0.3988, 0.2261, 0.589], ["Ti", 0.8102, 0.3951, 0.2563], ["O", 0.2142, 0.3993, 0.2961], ["Mg", 0.4919, 0.6036, 0.2273], ["Mg", 0.554, 0.3679, 0.1053], ["Ti", 0.1362, 0.0878, 0.5436], ["Ti", 0.6707, 0.664, 0.971], ["Ti", 0.5058, 0.1584, 0.8802], ["O", 0.586, 0.0267, 0.8367], ["Ti", 0.3747, 0.3502, 0.3313], ["O", 0.8364, 0.6513, 0.9085], ["Mg", 0.5911, 0.858, 0.1849], ["Mg", 0.4747, 0.6622, 0.7761], ["O", 0.253, 0.7102, 0.6253], ["O", 0.4169, 0.614, 0.4171], ["O", 0.0985, 0.6946, 0.4226], ["Mg", 0.1, 0.8643, 0.9739], ["Mg", 0.0788, 0.0896, 0.8364], ["O", 0.933, 0.3215, 0.3375], ["Ti", 0.6147, 0.4196, 0.7801], ["O", 0.2221, 0.4178, 0.9712], ["O", 0.3107, 0.7112, 0.8523], ["O", 0.2659, 0.0622, 0.1833], ["Mg", 0.1422, 0.3529, 0.6494], ["O", 0.1739, 0.8742, 0.2914], ["Mg", 0.5552, 0.4732, 0.4656], ["O", 0.4435, 0.7763, 0.1674], ["O", 0.7304, 0.8409, 0.7232], ["O", 0.721, 0.1932, 0.3529], ["Mg", 0.9617, 0.6738, 0.5517], ["Mg", 0.9478, 0.1335, 0.0665], ["Mg", 0.4813, 0.0196, 0.4186], ["Ti", 0.7129, 0.1301, 0.2011], ["Mg", 0.9675, 0.5999, 0.0588], ["Mg", 0.8983, 0.4916, 0.7903], ["O", 0.5881, 0.8862, 0.4914], ["O", 0.4526, 0.4683, 0.8238], ["Mg", 0.8564, 0.4199, 0.5204], ["Mg", 0.2308, 0.4847, 0.1321], ["Mg", 0.1724, 0.6214, 0.7802], ["O", 0.9381, 0.5462, 0.4249], ["O", 0.4688, 0.9894, 0.2348], ["O", 0.8034, 0.5478, 0.6465], ["O", 0.7961, 0.092, 0.7622], ["O", 0.3802, 0.3134, 0.1479], ["O", 0.7749, 0.352, 0.8046], ["O", 0.9866, 0.4598, 0.9446], ["O", 0.8481, 0.5365, 0.1871], ["O", 0.8625, 0.7955, 0.2911], ["O", 0.4077, 0.2361, 0.7714], ["O", 0.976, 0.3609, 0.6728], ["O", 0.0785, 0.1205, 0.3885], ["O", 0.2261, 0.206, 0.5763], ["Ti", 0.3297, 0.895, 0.2283], ["Mg", 0.0975, 0.0249, 0.222], ["O", 0.9821, 0.8224, 0.1017], ["Ti", 0.0755, 0.3252, 0.9578], ["Ti", 0.8458, 0.8961, 0.1557], ["Ti", 0.3162, 0.3765, 0.8378], ["O", 0.836, 0.0015, 0.5101], ["O", 0.5924, 0.2921, 0.9228], ["Ti", 0.3741, 0.7233, 0.0151], ["Ti", 0.7124, 0.6858, 0.6437], ["O", 0.7854, 0.0664, 0.0387], ["O", 0.0111, 0.613, 0.7174], ["O", 0.701, 0.9665, 0.2558], ["O", 0.5223, 0.7397, 0.9363], ["O", 0.0914, 0.5888, 0.1955], ["O", 0.6044, 0.3703, 0.6263], ["O", 0.3993, 0.3842, 0.4967], ["O", 0.0726, 0.7055, 0.9125], ["O", 0.3626, 0.5828, 0.0993], ["Mg", 0.2172, 0.806, 0.4645], ["Mg", 0.789, 0.6342, 0.3415], ["O", 0.4379, 0.8564, 0.7023], ["O", 0.6424, 0.5853, 0.8121], ["Ti", 0.2873, 0.8472, 0.7194], ["O", 0.172, 0.256, 0.8265], ["Mg", 0.7647, 0.2383, 0.9517], ["O", 0.2677, 0.853, 0.0602], ["Mg", 0.0489, 0.7587, 0.2569], ["Mg", 0.7458, 0.9555, 0.8965], ["Ti", 0.8798, 0.9674, 0.6647], ["Mg", 0.6635, 0.2133, 0.5302], ["O", 0.3949, 0.1848, 0.3535], ["O", 0.5725, 0.1789, 0.1449], ["O", 0.7183, 0.8196, 0.0527], ["O", 0.8254, 0.2454, 0.5618], ["O", 0.951, 0.2149, 0.8988], ["Mg", 0.3038, 0.5422, 0.547], ["Ti", 0.88, 0.2365, 0.7166], ["O", 0.917, 0.0451, 0.2272], ["Ti", 0.5089, 0.7475, 0.4481], ["Mg", 0.2583, 0.0256, 0.9926], ["Ti", 0.9481, 0.7436, 0.8165]]}, "run_times": ["r²SCAN and HSE06 on the channel's crystal in our DFT code (8 atoms): 8 s on 16 vCPUs (Intel Xeon).", "melt, quench and vibrations of the glass with PET-MAD, 6 runs (120 atoms): 4,976 to 8,808 s each on 4 vCPUs (AMD EPYC).", "r²SCAN relaxation of the glass in our DFT code, 6 runs (120 atoms): 245 to 860 s each on 16 vCPUs (AMD EPYC, Intel Xeon).", "levels of the glass in our DFT code, once with HSE06 and twice with dielectric-dependent PBE0, 6 runs (120 atoms): 356 to 1,437 s each on 16 vCPUs (AMD EPYC, Intel Xeon).", "melt and quench of the insulator on the channel with PET-MAD, 10 runs (288 atoms): 766 to 1,817 s each on 16 vCPUs (AMD EPYC, Intel Xeon).", "r²SCAN relaxation of the stack in our DFT code, 10 runs (384 atoms): 194 to 613 s each on 16 vCPUs (AMD EPYC, Intel Xeon)."]}